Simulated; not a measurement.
{"formula": "Si3N4", "space_group": "Fd-3m", "property": "an insulator's optical gap, which is its quasiparticle gap less the exciton's binding", "method": {"name": "G₀W₀ with the Bethe–Salpeter equation, starting from the crystal as relaxed in r²SCAN", "program": "dft", "as_run": ["Optical gap by G₀W₀ and the Bethe–Salpeter equation, in the DFT code, from r²SCAN's states on its structure from r²SCAN. Spin–orbit coupling, phonons and the ions' screening are left out."], "by_quantity": ["optical gap: G₀W₀ and the Bethe–Salpeter equation, for the lowest exciton, which may be dark or indirect"], "in_general": "The lowest singlet exciton's binding energy is taken off G₀W₀'s gap from r²SCAN, which copper can make 1 eV too low. Spin–orbit coupling, phonons and the ions' screening are left out. The result missed 45 measured optical gaps above 3 eV by 0.4 eV on average, against HSE06's 0.8. It was 0.3 eV too high in d⁰ and f⁰ oxides under 5 eV, probably partly because our basis is incomplete, and averaged 0.3 too low above 5 eV. The DFT code calculates the quasiparticle levels and solves the equation. Our own scripts extrapolate both in k-points and basis, subtract the binding from the gap, and use the Wannier–Mott formula for an exciton that is too wide.", "caveats": ["Those differ slightly, which adds to the error of any difference between the runs, and can by itself fail a check.", "No parameter was fitted to measurement, but r²SCAN is G₀W₀'s usual start here because it came nearest to measured gaps in tests, which may have included this crystal."]}, "notes": ["Optical gap by G₀W₀ and the Bethe–Salpeter equation, in the DFT code, from r²SCAN's states on its structure from r²SCAN. Spin–orbit coupling, phonons and the ions' screening are left out."], "structure": {"origin_choice": 2, "cell": {"a": 7.73}, "sites": [["Si", "8a", 0.125, 0.125, 0.125], ["Si", "16d", 0.5, 0.5, 0.5], ["N", "32e", 0.2574, 0.2574, 0.2574]], "relaxed_in": "r²SCAN", "starting_structure": "a calculated one from the Open Quantum Materials Database"}, "values": {"optical_gap_by_G₀W₀_and_the_Bethe–Salpeter_equation_in_eV": 5.25, "energy_of_the_lowest_direct_exciton_by_G₀W₀_and_the_Bethe–Salpeter_equation_in_eV": 5.31, "excess_of_the_least_direct_gap_over_the_band_gap_by_G₀W₀_before_the_exciton_in_eV": 0.05, "binding_energy_of_the_exciton_that_the_optical_gap_counts_in_eV": 0.2, "band_gap_by_G₀W₀_before_the_exciton_in_eV": 5.45, "is_found_to_have_a_dark_or_weak_lowest_exciton_with_no_bright_line_within_0.4_eV_(counted_as_no_if_its_brightness_isn't_calculated)": false}, "notes_on_the_results": {"notes": ["Band gap by G₀W₀: 5.45 eV, indirect, from a point near k = (0.33, 0.33, 0) to Γ. The least direct gap is 5.51 eV, at Γ. Other k-points, in another valley or along a flat band, lie so near an edge in energy that whether the gap is direct is too close to tell. Taken at face value, the valence band is 0.05 eV lower at Γ than at a point near k = (0.33, 0.33, 0). Here k is in the reciprocal axes of the conventional cell.", "On r²SCAN's bands, all moved by one shift, the equation binds the lowest singlet exciton by 0.20 eV below the least direct gap, with an electronic permittivity of 4.50 in the random-phase approximation, after numerical corrections to the 0.23 and 0.21 eV that meshes of 512 and 1000 k-points give. G₀W₀'s own levels, by a run on a coarse mesh, hardly change that.", "The lowest singlet (3 states alike) is dark, with an oscillator strength under 0.0001 per nm³. It sets the optical gap all the same, since it can still absorb a little, by itself or with a phonon. No bright line lies below the direct gap.", "Optical gap: 5.25 eV, with a numerical error of about 0.07 eV. The binding energy is taken off the band gap, which lies a little under the least direct one."], "on_the_method": {"uncertainty_of_the_calculation": {"optical gap": "0.07 eV"}}}, "run_times": {"this_calculation": ["G₀W₀@r²SCAN quasiparticle energies with their ground state, 3 runs (14 atoms, 294 bands, 100 eV screening cutoff): from 7 s (4 k-points) to 16 s (4×4×4 k-mesh) on 4 vCPUs (AMD EPYC), summing to 34 s.", "G₀W₀@r²SCAN quasiparticle energies with their ground state, 3 runs (14 atoms, 4 k-points): from 18 s (588 bands, 165 eV screening cutoff) to 13 min (2,130 bands, 400 eV screening cutoff) on 4 vCPUs (AMD EPYC), summing to 15 min.", "r²SCAN single point with band energies, 3 runs (14 atoms): from 3 s (5×5×5 k-mesh, bands at 6 k-points) to 12 s (7×7×7 k-mesh, bands at 53 k-points) on 4 vCPUs (AMD EPYC), summing to 20 s.", "r²SCAN DFPT permittivity and Born charges with their ground state (14 atoms, 5×5×5 k-mesh, 6×6×6 k-mesh for the field's response in a reduced basis, 10×10×10 k-mesh for the sum of the electric susceptibility): 87 s on 4 vCPUs (AMD EPYC).", "BSE@r²SCAN singlet and triplet excitons with their ground state and RPA screening, 5 runs (14 atoms): from 6 s (4×4×4 k-mesh, 8 valence and 3 conduction bands, 93 empty bands in the screening, 50 eV screening cutoff) to 10 min (10×10×10 k-mesh, 8 valence and 3 conduction bands, 93 empty bands in the screening, 50 eV screening cutoff) on 16 vCPUs, summing to 14 min.", "BSE@G₀W₀@r²SCAN singlet exciton with its quasiparticle energies and ground state (14 atoms, 4×4×4 k-mesh, 8 valence and 3 conduction bands, 262 empty bands in the screening, 100 eV screening cutoff): 16 s on 16 vCPUs (AMD EPYC).", "Together these used 4.8 vCPU-hours."]}}